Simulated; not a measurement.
{"series": "Ions by the loss of OH from Zr(OH)2X, in the gas", "what_changes": "the ligand X", "about": "These values are gathered from the members' own records, and the series may have further members that aren't given here. A pair of members is compared in the methods that have both. The methods disagree on it if two put it in opposite orders, each by more than any stated margin, and it's otherwise too close to tell if one is within that margin. Signs are counted likewise. A percentage is null where the mean size is within the margin. Agreement between methods doesn't show that they're right.", "quantities": [{"quantity": "the threshold at 0 K of dissociative attachment, with the electron on what is lost, in eV", "methods_and_checks": ["A threshold is the least energy that an electron has to bring for the parts at rest, with no barrier or resonance calculated, and a negative one means that the step gives out energy. Single points in PySCF, in a triple-zeta basis with diffuse functions (quadruple zeta for CCSD(T)), on ωB97X-D3(BJ) structures, with a shared spin–orbit shift and, unless the value is vertical, zero-point energy. A member may never have been made. Each ion has the lowest form that any start reached. Other isomers weren't searched for, and may lie lower. Thresholds of attachment aren't checked against measurements."], "members": [{"member": "e⁻ + ZrCp(OH)2 → ZrCp(OH) + OH⁻ (X = Cp)", "ωB97M-V": 3.8, "PBE0-D3(BJ)": 3.7, "r²SCAN-D4": 3.71, "B2GP-PLYP-D3(BJ)": 3.74, "CCSD(T)": 3.73}, {"member": "e⁻ + ZrF(OH)2 → ZrF(OH) + OH⁻ (X = F)", "note": "The singlet of ZrF(OH) lies too close to its triplet to be sure of its spin.", "ωB97M-V": 4.05, "PBE0-D3(BJ)": 4.0, "r²SCAN-D4": 3.99, "B2GP-PLYP-D3(BJ)": 4.03, "CCSD(T)": 4.03}, {"member": "e⁻ + ZrCl(OH)2 → ZrCl(OH) + OH⁻ (X = Cl)", "note": "The singlet of ZrCl(OH) lies too close to its triplet to be sure of its spin.", "ωB97M-V": 4.01, "PBE0-D3(BJ)": 3.96, "r²SCAN-D4": 3.96, "B2GP-PLYP-D3(BJ)": 3.99, "CCSD(T)": 3.99}, {"member": "e⁻ + Zr(NMe2)(OH)2 → Zr(NMe2)(OH) + OH⁻ (X = NMe2, dimethylamido)", "note": "The methods disagree on the spin of Zr(NMe2)(OH): the triplet is lower in PBE0-D3(BJ) and r²SCAN-D4, by up to 0.05 eV. The relaxed Zr(NMe2)(OH) is taken as the singlet in every method. In ωB97M-V, Zr(NMe2)(OH) is a mixture of spins (⟨S²⟩ is 0.56, against 0.00 for a pure singlet), and no energy is corrected for that.", "ωB97M-V": 3.99, "PBE0-D3(BJ)": 4.04, "r²SCAN-D4": 4.05, "B2GP-PLYP-D3(BJ)": 4.05, "CCSD(T)": 3.98}, {"member": "e⁻ + Zr(OH)3 → Zr(OH)2 + OH⁻ (X = OH, hydroxo)", "note": "The methods disagree on the spin of Zr(OH)2: the singlet is lower in ωB97M-V, by up to 0.05 eV. The relaxed Zr(OH)2 is taken as the triplet in every method.", "ωB97M-V": 4.04, "PBE0-D3(BJ)": 3.97, "r²SCAN-D4": 3.97, "B2GP-PLYP-D3(BJ)": 4.01, "CCSD(T)": 4.01}], "agreement": {"margin": 0.05, "all methods": {"on_each_member's_sign": {"agree": 5, "disagree": 0}, "on_each_pair's_order": {"agree": 4, "disagree": 1, "too_close_to_tell": 5}}, "PBE0-D3(BJ) against ωB97M-V": {"on_each_member's_sign": {"agree": 5, "disagree": 0}, "on_each_pair's_order": {"agree": 4, "disagree": 0, "too_close_to_tell": 6}, "mean_difference": -0.044, "mean_absolute_difference_as_percent_of_the_mean_size": 1.6, "mean_absolute_difference_in_changes_between_members_as_percent_of_their_mean_size": 58.2}, "r²SCAN-D4 against ωB97M-V": {"on_each_member's_sign": {"agree": 5, "disagree": 0}, "on_each_pair's_order": {"agree": 4, "disagree": 1, "too_close_to_tell": 5}, "mean_difference": -0.042, "mean_absolute_difference_as_percent_of_the_mean_size": 1.7, "mean_absolute_difference_in_changes_between_members_as_percent_of_their_mean_size": 58.2}, "B2GP-PLYP-D3(BJ) against ωB97M-V": {"on_each_member's_sign": {"agree": 5, "disagree": 0}, "on_each_pair's_order": {"agree": 4, "disagree": 0, "too_close_to_tell": 6}, "mean_difference": -0.014, "mean_absolute_difference_as_percent_of_the_mean_size": 1.0, "mean_absolute_difference_in_changes_between_members_as_percent_of_their_mean_size": 45.5}, "CCSD(T) against ωB97M-V": {"on_each_member's_sign": {"agree": 5, "disagree": 0}, "on_each_pair's_order": {"agree": 4, "disagree": 0, "too_close_to_tell": 6}, "mean_difference": -0.03, "mean_absolute_difference_as_percent_of_the_mean_size": 0.8, "mean_absolute_difference_in_changes_between_members_as_percent_of_their_mean_size": 23.6}}}, {"quantity": "the threshold at 0 K of dissociative ionisation, in eV", "methods_and_checks": ["A threshold is the least energy that an electron has to bring for the parts at rest, with no barrier or resonance calculated, and a negative one means that the step gives out energy. Single points in PySCF, in a triple-zeta basis with diffuse functions (quadruple zeta for CCSD(T)), on ωB97X-D3(BJ) structures, with a shared spin–orbit shift and, unless the value is vertical, zero-point energy. A member may never have been made. Each ion has the lowest form that any start reached. Other isomers weren't searched for, and may lie lower. The check that follows covers only the members that are marked as within it. On 16 measured thresholds of dissociative ionisation (of halomethanes, three hydrides and three carbonyls), ωB97M-V is off by a mean of 0.25 eV (2.1%), which passes the limit of 3% that was set beforehand, as do its trends."], "members": [{"member": "e⁻ + ZrCp(OH)2 → ZrCp(OH)⁺ + OH + 2 e⁻ (X = Cp)", "ωB97M-V": 11.15, "PBE0-D3(BJ)": 11.06, "r²SCAN-D4": 11.23, "B2GP-PLYP-D3(BJ)": 11.26, "CCSD(T)": 11.37}, {"member": "e⁻ + ZrF(OH)2 → ZrF(OH)⁺ + OH + 2 e⁻ (X = F)", "ωB97M-V": 12.33, "PBE0-D3(BJ)": 12.24, "r²SCAN-D4": 12.25, "B2GP-PLYP-D3(BJ)": 12.43, "CCSD(T)": 12.49}, {"member": "e⁻ + ZrCl(OH)2 → ZrCl(OH)⁺ + OH + 2 e⁻ (X = Cl)", "ωB97M-V": 12.35, "PBE0-D3(BJ)": 12.23, "r²SCAN-D4": 12.25, "B2GP-PLYP-D3(BJ)": 12.42, "CCSD(T)": 12.49}, {"member": "e⁻ + Zr(NMe2)(OH)2 → Zr(NMe2)(OH)⁺ + OH + 2 e⁻ (X = NMe2, dimethylamido)", "ωB97M-V": 11.35, "PBE0-D3(BJ)": 11.2, "r²SCAN-D4": 11.21, "B2GP-PLYP-D3(BJ)": 11.35, "CCSD(T)": 11.45}, {"member": "e⁻ + Zr(OH)3 → Zr(OH)2⁺ + OH + 2 e⁻ (X = OH, hydroxo)", "ωB97M-V": 11.79, "PBE0-D3(BJ)": 11.67, "r²SCAN-D4": 11.69, "B2GP-PLYP-D3(BJ)": 11.87, "CCSD(T)": 11.94}], "agreement": {"margin": 0.05, "all methods": {"on_each_member's_sign": {"agree": 5, "disagree": 0}, "on_each_pair's_order": {"agree": 8, "disagree": 0, "too_close_to_tell": 2}}, "PBE0-D3(BJ) against ωB97M-V": {"on_each_member's_sign": {"agree": 5, "disagree": 0}, "on_each_pair's_order": {"agree": 9, "disagree": 0, "too_close_to_tell": 1}, "mean_difference": -0.114, "mean_absolute_difference_as_percent_of_the_mean_size": 1.0, "mean_absolute_difference_in_changes_between_members_as_percent_of_their_mean_size": 4.4}, "r²SCAN-D4 against ωB97M-V": {"on_each_member's_sign": {"agree": 5, "disagree": 0}, "on_each_pair's_order": {"agree": 8, "disagree": 0, "too_close_to_tell": 2}, "mean_difference": -0.068, "mean_absolute_difference_as_percent_of_the_mean_size": 0.8, "mean_absolute_difference_in_changes_between_members_as_percent_of_their_mean_size": 13.6}, "B2GP-PLYP-D3(BJ) against ωB97M-V": {"on_each_member's_sign": {"agree": 5, "disagree": 0}, "on_each_pair's_order": {"agree": 9, "disagree": 0, "too_close_to_tell": 1}, "mean_difference": 0.072, "mean_absolute_difference_as_percent_of_the_mean_size": 0.6, "mean_absolute_difference_in_changes_between_members_as_percent_of_their_mean_size": 7.4}, "CCSD(T) against ωB97M-V": {"on_each_member's_sign": {"agree": 5, "disagree": 0}, "on_each_pair's_order": {"agree": 9, "disagree": 0, "too_close_to_tell": 1}, "mean_difference": 0.154, "mean_absolute_difference_as_percent_of_the_mean_size": 1.3, "mean_absolute_difference_in_changes_between_members_as_percent_of_their_mean_size": 7.7}}}, {"quantity": "the threshold at 0 K of dissociative attachment, with the electron on what remains, in eV", "methods_and_checks": ["A threshold is the least energy that an electron has to bring for the parts at rest, with no barrier or resonance calculated, and a negative one means that the step gives out energy. Single points in PySCF, in a triple-zeta basis with diffuse functions (quadruple zeta for CCSD(T)), on ωB97X-D3(BJ) structures, with a shared spin–orbit shift and, unless the value is vertical, zero-point energy. A member may never have been made. Each ion has the lowest form that any start reached. Other isomers weren't searched for, and may lie lower. Thresholds of attachment aren't checked against measurements."], "members": [{"member": "e⁻ + ZrCp(OH)2 → ZrCp(OH)⁻ + OH (X = Cp)", "note": "The methods disagree on the spin of ZrCp(OH)⁻: the doublet is lower in ωB97M-V, by up to 0.18 eV. The relaxed ZrCp(OH)⁻ is taken as the quartet in every method.", "ωB97M-V": 5.31, "PBE0-D3(BJ)": 4.92, "r²SCAN-D4": 4.92, "B2GP-PLYP-D3(BJ)": 5.28, "CCSD(T)": 5.21}, {"member": "e⁻ + ZrF(OH)2 → ZrF(OH)⁻ + OH (X = F)", "ωB97M-V": 4.88, "PBE0-D3(BJ)": 4.9, "r²SCAN-D4": 4.95, "B2GP-PLYP-D3(BJ)": 4.94, "CCSD(T)": 4.85}, {"member": "e⁻ + ZrCl(OH)2 → ZrCl(OH)⁻ + OH (X = Cl)", "ωB97M-V": 4.63, "PBE0-D3(BJ)": 4.69, "r²SCAN-D4": 4.73, "B2GP-PLYP-D3(BJ)": 4.7, "CCSD(T)": 4.62}, {"member": "e⁻ + Zr(NMe2)(OH)2 → Zr(NMe2)(OH)⁻ + OH (X = NMe2, dimethylamido)", "note": "In the reference determinant of B2GP-PLYP-D3(BJ), Zr(NMe2)(OH)⁻ is a mixture of spins (⟨S²⟩ is 0.91, against 0.75 for a pure doublet), which makes B2GP-PLYP-D3(BJ) less sure.", "ωB97M-V": 5.22, "PBE0-D3(BJ)": 5.17, "r²SCAN-D4": 5.26, "B2GP-PLYP-D3(BJ)": 5.31, "CCSD(T)": 5.19}, {"member": "e⁻ + Zr(OH)3 → Zr(OH)2⁻ + OH (X = OH, hydroxo)", "ωB97M-V": 5.09, "PBE0-D3(BJ)": 5.1, "r²SCAN-D4": 5.17, "B2GP-PLYP-D3(BJ)": 5.16, "CCSD(T)": 5.06}], "agreement": {"margin": 0.05, "all methods": {"on_each_member's_sign": {"agree": 5, "disagree": 0}, "on_each_pair's_order": {"agree": 7, "disagree": 2, "too_close_to_tell": 1}}, "PBE0-D3(BJ) against ωB97M-V": {"on_each_member's_sign": {"agree": 5, "disagree": 0}, "on_each_pair's_order": {"agree": 7, "disagree": 2, "too_close_to_tell": 1}, "mean_difference": -0.07, "mean_absolute_difference_as_percent_of_the_mean_size": 2.1, "mean_absolute_difference_in_changes_between_members_as_percent_of_their_mean_size": 57.1}, "r²SCAN-D4 against ωB97M-V": {"on_each_member's_sign": {"agree": 5, "disagree": 0}, "on_each_pair's_order": {"agree": 7, "disagree": 2, "too_close_to_tell": 1}, "mean_difference": -0.02, "mean_absolute_difference_as_percent_of_the_mean_size": 2.7, "mean_absolute_difference_in_changes_between_members_as_percent_of_their_mean_size": 60.0}, "B2GP-PLYP-D3(BJ) against ωB97M-V": {"on_each_member's_sign": {"agree": 5, "disagree": 0}, "on_each_pair's_order": {"agree": 9, "disagree": 0, "too_close_to_tell": 1}, "mean_difference": 0.052, "mean_absolute_difference_as_percent_of_the_mean_size": 1.3, "mean_absolute_difference_in_changes_between_members_as_percent_of_their_mean_size": 14.7}, "CCSD(T) against ωB97M-V": {"on_each_member's_sign": {"agree": 5, "disagree": 0}, "on_each_pair's_order": {"agree": 9, "disagree": 0, "too_close_to_tell": 1}, "mean_difference": -0.04, "mean_absolute_difference_as_percent_of_the_mean_size": 0.8, "mean_absolute_difference_in_changes_between_members_as_percent_of_their_mean_size": 10.6}}}]}